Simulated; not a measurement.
{"formula": "Pb2I3Br", "space_group": "P6_3mc", "property": "refractive index and optical absorption", "method": {"name": "r²SCAN+rVV10 by independent particles, moved to HSE06's gap, without excitons, local fields, phonons or spin–orbit coupling", "program": "dft", "known_error": "In our tests on 54 crystals with direct gaps over 1.2 eV, it missed the refractive index measured below the gap by 3% on average, while Abbe numbers were about a quarter too high, and absorption near the edge was often only half the measured."}, "notes": ["Local fields would lower the index and the absorption most for light polarised perpendicular to its layers. In our tests on four layered semiconductors, that index less the one within the layers was 0.2 to 0.6 too high, so a large birefringence may be half the real one, and a small one many times too small or of the wrong sign. If p, d or f levels of Pb and I form a band edge, spin–orbit coupling mixes them, which can brighten a weak or forbidden transition, though not one that parity forbids, and can shrink the spread between polarisations.", "The onsets share the error of HSE06's gap. In our tests on ten halides of Tl or Pb, HSE06 without spin–orbit coupling missed the measured gap by 0.3 eV on average, either way.", "In our tests on five halides of Tl or Pb, HSE06's gap with the coupling was 0.4 to 1.0 eV narrower than the measured one.", "The remaining notes are on the crystal's structure and ground state.", "Without spin–orbit coupling, the gap in r²SCAN+rVV10 of a halide of Tl or Pb is typically about 10% too narrow.", "With spin–orbit coupling a gap in r²SCAN+rVV10 is usually too narrow, so it needn't be nearer the real one than the gap without."], "caution": "Some of these results are doubtful; see the notes after them.", "structure": {"cell": {"a": 4.531, "c": 27.295}, "sites": [["Pb", "2b", "1/3", "2/3", 0], ["Pb", "2b", "1/3", "2/3", 0.2604], ["I", "2a", 0, 0, 0.0697], ["I", "2b", "1/3", "2/3", 0.4307], ["I", "2b", "1/3", "2/3", 0.6906], ["Br", "2a", 0, 0, 0.3181]], "relaxed_in": "r²SCAN+rVV10", "starting_structure": "a calculated one from the Open Quantum Materials Database"}, "values": {"refractive_index_at_long_wavelengths": 2.4, "electronic_permittivity": 5.77, "refractive_index_at_589_nm": 2.58, "refractive_index_at_589_nm_by_polarisation": {"across c": 2.6, "along c": 2.53}, "birefringence_at_long_wavelengths": 0.053, "birefringence_at_589_nm": 0.069, "abbe_number": 11, "onset_of_direct_absorption_at_1_per_μm_eV": 3.23, "onset_above_band_gap_eV": 0.27, "onset_of_direct_absorption_at_10_per_μm_eV": 3.8, "direct_absorption_at_589_nm_per_μm": 0, "efficiency_of_an_ideal_solar_cell_0.5_μm_thick_by_direct_absorption_percent": 3.1}, "ground_state": {"method": "r²SCAN+rVV10", "program": "dft", "energy_above_hull_meV_per_atom": 12, "magnetic_order": "none"}, "notes_on_the_results": {"notes": ["Every transition is moved up by 0.39 eV, which makes the least direct gap 2.96 eV, as in HSE06. That is also its band gap.", "The transition across r²SCAN+rVV10's least direct gap, at Γ, is weak: its Kane energy 2|p|²/m is 0.69 eV, as a mean over polarisations (0.00 across c and 2.1 along c). The first transition at that point whose mean Kane energy is 1 eV or more lies 0.72 eV higher.", "Some polarisation reaches 1 per μm at 3.01 eV, and at 3.34 eV all of them do, a spread of 0.33 eV. By axis, it is first reached at 3.34 eV across c and 3.01 eV along c. In between, the strongest absorption falls back to 1.8 per μm, at 3.28 eV.", "Up to 10 eV, the mean ε₂, smoothed by 0.1 eV, has peaks of 16 at 5.1 eV and 3.5 at 8.6 eV.", "Sunlight (AM1.5G) offers 2.1 mA/cm² above the band gap of 2.96 eV, of which a film 500 nm thick on a mirror, with no reflection at its front, absorbs 1.3. With only the radiative loss of a perfect absorber with that gap, a film's efficiency would be 3.1%.", "Spin–orbit coupling, which is left out, narrows the least direct gap by 0.81 eV, and may move the onsets by as much. The Abbe number would be lower, with the edge so near to blue light. A solar cell's efficiency could be far from this one."]}, "run_times": {"this_property": ["HSE06 single point with band energies (12 atoms, 25 k-points, bands at 4 k-points): 88 s on 16 vCPUs (Intel Xeon).", "r²SCAN+rVV10 single point with independent-particle optics (12 atoms, 36 k-points, 167 bands, k·p interpolation between the k-points): 90 s on 4 vCPUs (Intel Xeon).", "r²SCAN+rVV10 single point with independent-particle optics (12 atoms, 36 k-points, 1 k-point for the optics, 32 empty bands): 71 s on 4 vCPUs (Intel Xeon).", "Together these used 34 vCPU-minutes."]}}